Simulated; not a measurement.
{"material": "amorphous SiO₂/largely crystalline HfO₂ with an oxide layer of Mg, at 3.6×10¹⁴ cations/cm²", "family": "thinner and thicker dipole layers between amorphous silica and largely crystalline hafnia", "design": {"dopant": "Mg", "codopant": null, "share": 50, "cations": 4}, "added_cations_1e14_per_cm2": {"Mg": 3.63}, "method": "Learned potentials made this structure. NEP89 quenched the two films, and PET-MAD relaxed them, and then, with every mass set to 25 u, melted the middle of the stack at 5000 K, held it at 3200 K for 4.5 ps, cooled it to 1400 K in 9 ps and then to 100 K, and relaxed it. r²SCAN at 500 eV (PAW, Γ point, dipole correction) then relaxed it for up to 12 steps, towards 0.12 eV/Å. Atoms tagged 0 stayed where the potentials put them, and those tagged 2 moved as one body. The undoped stacks' and crystalline oxides' values were calculated beforehand in the DFT code, with the same PAW files. A threshold shift is the vacuum step of a blank, which is the same stack with a layer of HfO₂, less this stack's. The blank's layer has as many cations as this one. What HSE06 adds to the blank is taken from a blank with eight. No cell was tested for whether bonds still join the silica to the hafnia.", "check_against_measurements": "At this dose the method failed its check. With La, Al and Y, mean shifts from the blank were 0.165 V off, where predicting no shift gives 0.166, though the three came out in the measured order. From the stack with no layer, which wasn't the check's zero, they were 0.05 V off. The measured values were interpolated or scaled from other doses, and the other elements and quantities are unchecked at this one. Measured with Mg alone, in other stacks: −0.2 V (Ritzenthaler et al., ICICDT 2015) and −0.5 V (Sato et al., VLSI Symposium 2008), both at unknown doses.", "limits": "There is no silicon channel, gate metal or fixed charge, and the layer was put at the interface by hand. The potentials have no explicit long-range electrostatics. PET-MAD's energies favour large dipoles more than r²SCAN's do, so it probably exaggerates differences between layers. The slab's free faces can set its gap. The melt's height is fixed by an assumed volume for each oxide, which the added thickness mostly repeats.", "note": "This is one small glass. Its step scatters from glass to glass by 0.6 to 1.2 V, depending on the layer, so only the mean of many is a prediction. A state's shares are as the DFT code divides it among the atoms, and another division would give other shares.", "zero_of_the_shifts": "The blank only adds HfO₂ to HfO₂, which should shift nothing, yet its vacuum step lies 0.21 ± 0.05 V from that of the stack with no layer, for an unknown cause. So the zero of these shifts is unsure by about that much, and those from the blank were mostly more negative than the measured ones.", "threshold_shift_of_all_cells_V": {"mean": -0.235, "standard_error": 0.078, "cells": 127, "mean_from_the_stack_with_no_layer": -0.021}, "r2SCAN": {"vacuum_step_hafnia_less_silica_eV": -2.574, "slab_gap_eV": 3.016, "highest_filled_state_shares": {"O": 0.94, "Si": 0.04, "Hf": 0.01, "Mg": 0.01}, "lowest_empty_state_shares": {"O": 0.39, "Si": 0.0, "Hf": 0.6, "Mg": 0.01}, "threshold_shift_V": 0.583, "largest_force_left_eV_per_angstrom": 0.098, "dopants": {"Mg": {"effective_coordination_number": 3.75, "oxygen_bond_angstrom": 2.042, "share_of_its_oxygens_on_Si": 0.56, "share_of_its_oxygens_on_Hf": 0.72}}, "Si_O_Si_bridges": 40, "oxygens_on_one_Si": 16, "O_O_bonds": 0}, "structure_from_the_learned_potentials": {"cell_angstrom": [10.5, 10.5, 27.0], "elements": "O O O Si O Si O Si O O O Si Si O Si O Si O O Si O O O Si Si O O O Si Si O Si O Si O Si O Si O Si O O Si O Si O O O O Si O O O O O O O O O O Si O Si O Si O O O O O Si O Hf Hf O Hf O O O O O O Hf O Hf Hf O Hf O Hf O O O O O Hf Hf Hf O O Hf O Hf O O O O Hf Hf O O O Hf O O O Hf O O Hf O O O Hf O O O O O O Hf O Hf O O O Hf O O Hf O O Hf O O Mg Mg Mg O O Mg O", "tags": "11101001101000111110100100000011100101010110010010110101001111001000111022211212212212111122111211121212112121212212112221222121211121221212122111111111", "positions_angstrom": [[2.526, 6.027, 9.843], [4.701, 3.374, 13.482], [4.541, 0.148, 9.646], [3.048, 6.274, 8.349], [5.113, 6.208, 10.312], [3.704, 4.766, 5.884], [3.866, 1.414, 7.394], [4.726, 0.254, 11.241], [0.322, 5.989, 16.893], [5.513, 8.206, 5.269], [9.378, 3.498, 12.144], [8.765, 9.824, 6.202], [5.03, 0.634, 8.211], [2.208, 0.648, 5.445], [2.346, 9.288, 11.475], [5.671, 9.565, 11.792], [5.616, 7.176, 8.97], [7.516, 10.384, 10.339], [8.734, 1.831, 9.641], [8.962, 6.721, 6.393], [6.491, 9.276, 16.057], [8.94, 5.704, 7.673], [10.147, 10.12, 5.357], [3.603, 6.437, 10.977], [7.987, 1.631, 8.188], [7.657, 6.452, 5.422], [0.04, 3.918, 8.83], [5.44, 9.821, 7.32], [5.764, 9.775, 5.712], [8.961, 4.293, 8.469], [3.309, 0.013, 11.995], [7.026, 9.003, 11.035], [1.146, 1.493, 8.588], [3.611, 1.467, 5.794], [2.461, 5.691, 5.281], [9.523, 6.25, 13.294], [8.666, 0.412, 7.392], [5.517, 4.589, 17.029], [1.766, 6.825, 7.528], [0.956, 10.425, 8.938], [6.324, 6.992, 7.466], [8.183, 4.554, 9.93], [5.857, 2.475, 12.774], [6.371, 1.542, 8.261], [6.106, 6.777, 5.861], [9.44, 0.549, 12.074], [8.414, 3.063, 7.539], [5.112, 5.533, 5.458], [1.961, 9.627, 9.95], [1.471, 6.856, 5.919], [6.612, 8.146, 9.72], [10.054, 10.076, 9.696], [4.819, 0.511, 5.117], [3.264, 5.443, 12.218], [8.879, 8.308, 6.798], [6.855, 3.494, 12.04], [3.632, 4.993, 7.504], [3.628, 3.132, 5.471], [3.239, 7.931, 11.525], [2.603, 3.418, 9.812], [8.992, 0.488, 10.513], [8.152, 8.407, 11.936], [1.202, 9.896, 5.864], [1.726, 8.403, 5.384], [8.147, 4.342, 11.557], [1.096, 9.805, 7.468], [4.09, 7.516, 8.547], [7.354, 10.024, 5.385], [0.822, 2.105, 10.95], [5.003, 1.84, 11.507], [1.155, 2.855, 9.506], [10.402, 6.494, 5.651], [4.094, 9.382, 21.449], [9.351, 9.377, 21.461], [5.241, 0.629, 21.883], [2.698, 9.43, 17.637], [1.956, 4.064, 18.257], [0.315, 2.377, 20.064], [0.279, 6.772, 12.372], [5.567, 5.881, 20.064], [5.237, 4.132, 21.878], [1.739, 7.303, 14.793], [4.09, 5.879, 21.448], [8.097, 2.378, 19.878], [3.192, 3.058, 14.747], [1.432, 0.629, 20.346], [4.469, 5.781, 17.555], [0.148, 7.74, 15.902], [1.91, 3.32, 13.223], [5.611, 7.382, 16.598], [0.318, 9.379, 20.066], [8.092, 5.881, 19.877], [1.58, 0.732, 18.204], [1.996, 2.349, 16.254], [4.114, 0.505, 17.356], [1.427, 7.628, 20.342], [1.681, 5.729, 13.618], [3.144, 2.216, 17.841], [6.642, 7.703, 18.218], [2.801, 0.634, 21.822], [0.275, 1.239, 16.473], [10.494, 7.624, 21.876], [2.326, 5.736, 17.326], [5.237, 7.63, 21.879], [2.651, 4.95, 15.385], [6.862, 0.587, 18.339], [8.055, 0.63, 21.839], [5.574, 0.601, 15.477], [4.092, 2.379, 21.451], [3.894, 8.294, 16.537], [2.84, 5.876, 19.859], [9.038, 0.323, 16.997], [1.428, 4.127, 20.344], [2.846, 9.39, 19.861], [10.332, 5.128, 14.169], [5.572, 9.382, 20.069], [7.893, 2.228, 17.64], [6.647, 3.995, 18.099], [2.798, 4.13, 21.817], [9.349, 2.375, 21.461], [0.312, 5.876, 20.061], [9.265, 7.998, 17.45], [8.052, 7.63, 21.834], [6.682, 4.13, 20.36], [10.494, 4.126, 21.878], [6.315, 1.24, 13.697], [2.845, 2.377, 19.86], [0.456, 1.112, 14.475], [2.798, 7.631, 21.811], [9.67, 2.799, 17.03], [7.842, 9.394, 17.711], [4.465, 3.357, 16.661], [9.346, 5.875, 21.46], [6.703, 2.03, 16.125], [8.051, 4.128, 21.834], [8.101, 9.387, 19.878], [0.095, 2.161, 12.711], [10.498, 0.626, 21.881], [1.8, 7.648, 18.172], [6.687, 0.63, 20.363], [3.711, 0.977, 14.721], [5.571, 2.38, 20.07], [6.682, 7.63, 20.361], [1.246, 9.397, 12.655], [6.249, 5.549, 15.931], [9.883, 8.846, 12.53], [2.047, 10.318, 14.251], [9.457, 6.22, 18.298], [1.245, 9.622, 16.138], [9.356, 7.579, 14.332], [3.271, 3.464, 11.595], [8.238, 5.712, 12.458]]}, "structure_after_r2SCAN": {"cell_angstrom": [10.5, 10.5, 27.0], "elements": "O O O Si O Si O Si O O O Si Si O Si O Si O O Si O O O Si Si O O O Si Si O Si O Si O Si O Si O Si O O Si O Si O O O O Si O O O O O O O O O O Si O Si O Si O O O O O Si O Hf Hf O Hf O O O O O O Hf O Hf Hf O Hf O Hf O O O O O Hf Hf Hf O O Hf O Hf O O O O Hf Hf O O O Hf O O O Hf O O Hf O O O Hf O O O O O O Hf O Hf O O O Hf O O Hf O O Hf O O Mg Mg Mg O O Mg O", "tags": "11101001101000111110100100000011100101010110010010110101001111001000111022211212212212111122111211121212112121212212112221222121211121221212122111111111", "positions_angstrom": [[2.54, 6.024, 9.847], [4.767, 3.395, 13.403], [4.542, 0.119, 9.637], [3.048, 6.274, 8.349], [5.145, 6.191, 10.278], [3.704, 4.766, 5.884], [3.866, 1.414, 7.394], [4.728, 0.249, 11.223], [0.343, 5.982, 16.778], [5.513, 8.206, 5.269], [9.414, 3.534, 12.039], [8.765, 9.824, 6.202], [5.03, 0.634, 8.211], [2.208, 0.648, 5.445], [2.359, 9.281, 11.426], [5.671, 9.573, 11.804], [5.622, 7.184, 8.952], [7.517, 10.393, 10.356], [8.731, 1.834, 9.642], [8.962, 6.721, 6.393], [6.567, 9.296, 15.866], [8.94, 5.704, 7.673], [10.147, 10.12, 5.357], [3.645, 6.448, 10.949], [7.987, 1.631, 8.188], [7.657, 6.452, 5.422], [0.04, 3.918, 8.83], [5.44, 9.821, 7.32], [5.764, 9.775, 5.712], [8.961, 4.293, 8.469], [3.308, 0.008, 11.981], [7.02, 9.01, 11.035], [1.112, 1.495, 8.538], [3.611, 1.467, 5.794], [2.461, 5.691, 5.281], [9.539, 6.247, 13.253], [8.666, 0.412, 7.392], [5.556, 4.631, 16.847], [1.766, 6.825, 7.528], [0.949, 10.433, 8.92], [6.324, 6.992, 7.466], [8.17, 4.596, 9.895], [5.898, 2.48, 12.686], [6.371, 1.542, 8.261], [6.106, 6.777, 5.861], [9.462, 0.561, 12.052], [8.414, 3.063, 7.539], [5.112, 5.533, 5.458], [1.978, 9.647, 9.915], [1.471, 6.856, 5.919], [6.585, 8.177, 9.718], [10.058, 10.072, 9.698], [4.819, 0.511, 5.117], [3.322, 5.448, 12.185], [8.879, 8.308, 6.798], [6.886, 3.492, 11.952], [3.632, 4.993, 7.504], [3.628, 3.132, 5.471], [3.284, 7.944, 11.484], [2.624, 3.41, 9.713], [8.994, 0.491, 10.5], [8.131, 8.393, 11.943], [1.202, 9.896, 5.864], [1.726, 8.403, 5.384], [8.161, 4.372, 11.507], [1.096, 9.805, 7.468], [4.09, 7.516, 8.547], [7.354, 10.024, 5.385], [0.876, 2.087, 10.895], [5.004, 1.842, 11.448], [1.168, 2.854, 9.444], [10.402, 6.494, 5.651], [4.101, 9.403, 21.257], [9.358, 9.398, 21.269], [5.248, 0.65, 21.691], [2.752, 9.464, 17.454], [1.991, 4.081, 18.082], [0.322, 2.398, 19.872], [0.284, 6.766, 12.312], [5.574, 5.902, 19.872], [5.244, 4.153, 21.686], [1.79, 7.241, 14.77], [4.097, 5.899, 21.256], [8.104, 2.398, 19.686], [3.225, 3.067, 14.602], [1.439, 0.65, 20.154], [4.505, 5.833, 17.346], [0.212, 7.773, 15.83], [1.94, 3.356, 13.101], [5.661, 7.416, 16.36], [0.325, 9.4, 19.874], [8.099, 5.902, 19.685], [1.605, 0.756, 18.036], [2.041, 2.354, 16.105], [4.162, 0.538, 17.217], [1.434, 7.649, 20.15], [1.69, 5.709, 13.521], [3.192, 2.251, 17.673], [6.635, 7.73, 18.021], [2.808, 0.655, 21.63], [0.315, 1.267, 16.33], [10.501, 7.644, 21.684], [2.346, 5.751, 17.139], [5.244, 7.65, 21.687], [2.682, 4.928, 15.255], [6.872, 0.596, 18.148], [8.062, 0.65, 21.647], [5.61, 0.608, 15.351], [4.099, 2.399, 21.259], [3.97, 8.371, 16.339], [2.847, 5.896, 19.667], [9.076, 0.346, 16.853], [1.435, 4.148, 20.152], [2.853, 9.411, 19.669], [10.348, 5.098, 14.09], [5.579, 9.403, 19.877], [7.923, 2.24, 17.452], [6.677, 4.035, 17.927], [2.804, 4.151, 21.625], [9.356, 2.396, 21.269], [0.319, 5.897, 19.869], [9.298, 8.008, 17.352], [8.059, 7.65, 21.642], [6.689, 4.15, 20.168], [10.501, 4.147, 21.686], [6.368, 1.232, 13.578], [2.852, 2.398, 19.668], [0.516, 1.132, 14.353], [2.805, 7.652, 21.619], [9.698, 2.828, 16.86], [7.871, 9.41, 17.527], [4.505, 3.393, 16.516], [9.353, 5.896, 21.268], [6.718, 2.075, 15.96], [8.058, 4.149, 21.642], [8.108, 9.408, 19.686], [0.114, 2.195, 12.622], [10.505, 0.647, 21.689], [1.831, 7.691, 17.966], [6.694, 0.651, 20.171], [3.761, 0.991, 14.595], [5.578, 2.4, 19.878], [6.689, 7.651, 20.169], [1.255, 9.357, 12.597], [6.308, 5.562, 15.744], [9.888, 8.859, 12.441], [2.109, 10.345, 14.113], [9.419, 6.179, 18.097], [1.299, 9.652, 15.984], [9.404, 7.575, 14.292], [3.313, 3.483, 11.473], [8.235, 5.719, 12.444]]}, "run_times": ["melt and quench of 2 cells with the learned potential PET-MAD, 64 runs (152 atoms): 2,771 to 5,399 s each on 4 vCPUs (AMD EPYC, Intel Xeon).", "r²SCAN relaxation, 128 runs (152 atoms): 72 to 537 s each on 16 vCPUs (AMD EPYC, Intel Xeon).", "HSE06 single point, 4 runs (152 atoms): 340 to 747 s each on 16 vCPUs (AMD EPYC, Intel Xeon)."]}